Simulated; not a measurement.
{"formula": "Y4ScIn5", "space_group": "P4/mmm", "property": "Bader charges", "method": {"name": "r²SCAN, with Bader's analysis of the density", "program": "our DFT code", "known_error": "In our tests on over 100 crystals, our DFT code's and VASP's mean charges of an element differed by 0.01 e in the median, and by about 0.3 e at most, in perchlorates, where our DFT code's match a calculation with all the electrons."}, "notes": ["Sites are numbered by element in the order of the structure's list, and are given only where an element's atoms differ by 0.05 e or more.", "A Bader charge is not an oxidation state: in a salt it's usually smaller, and in an alloy it also counts how the atoms share the space.", "Our own script averages the atoms' charges, and gives any maximum of the density on a bond between two like atoms of a non-metal or metalloid to those atoms.", "Electrons between the atoms, as in an electride, count as an atom's unless the density has a maximum there."], "caution": "The crystal's structure or ground state is in some doubt; see the notes after the results.", "values": {"mean_charges_e": {"Y": 1.39, "Sc": 1.34, "In": -1.38}, "charges_of_unlike_sites_e": {"In1": -1.4, "In2": -1.34, "In3": -1.4}, "mean_basin_volumes_Å3": {"Y": 18.6, "Sc": 13.7, "In": 33.6}}, "structure": {"cell": {"a": 3.673, "c": 18.993}, "sites": [["Y", "2g", 0, 0, 0.1906], ["Y", "2g", 0, 0, 0.3966], ["Sc", "1a", 0, 0, 0], ["In", "1d", 0.5, 0.5, 0.5], ["In", "2h", 0.5, 0.5, 0.0876], ["In", "2h", 0.5, 0.5, 0.2932]], "relaxed_in": "r²SCAN", "starting_structure": "a calculated one from the Alexandria database"}, "ground_state": {"method": "r²SCAN", "program": "our DFT code", "energy_above_hull_meV_per_atom": 24, "magnetic_order": "none"}, "notes_on_the_results": {"notes": ["The remaining notes are on the crystal's structure and ground state.", "Started from a learned potential's guess instead, DFT relaxes the crystal into another form, with space group P4/mmm and 25.51 Å³ per atom, which is 8 meV per atom lower, and which the energy above the hull doesn't count."]}, "run_times": {"this_property": ["Our DFT code, r²SCAN single point with Bader charges (10 atoms, 392 k-points): 29 s on 4 vCPUs (AMD EPYC)."]}}